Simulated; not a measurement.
{"title": "HF turning OH into H₂O, with a second HF as the proton's relay, on hydroxylated monoclinic ZrO₂(-111), with 2.3 terminal OH, 2.3 bridging OH and 2.3 H₂O per nm²", "sort": "an anion's removal by an acid", "process": "chemical etching, by neutral molecules or atoms in a vacuum, with no ions, light or solvent", "equation": "*Zr + *OH + HF(g) + HF(g) → *Zr–F + HF(g) + H₂O(g)", "notation": "A star marks an atom that is bound to the rest of the solid, a dot a dangling bond, and (g) one molecule or atom in the gas.", "surface": "hydroxylated monoclinic ZrO₂(-111), with 2.3 terminal OH, 2.3 bridging OH and 2.3 H₂O per nm².", "molecules": ["HF, hydrogen fluoride"], "series": [{"series": "A molecule parts over two of the surface's atoms (the etchant: HF; the surface: hydroxylated monoclinic ZrO₂(-111), with 2.3 terminal OH, 2.3 bridging OH and 2.3 H₂O per nm²; the atoms to which its halves are drawn: Zr and OH)", "what_changes": "the proton's relay", "here": "HF"}, {"series": "A molecule parts over two of the surface's atoms (the etchant: HF; the proton's relay: HF; the atoms to which its halves are drawn: a cation and OH)", "what_changes": "the surface and its site", "here": "hydroxylated monoclinic ZrO₂(-111), with 2.3 terminal OH, 2.3 bridging OH and 2.3 H₂O per nm²; Zr and OH"}], "method": {"slab": "The slab was cut from the bulk crystal, with 3 trilayers, of which the lowest is held. Water was partly split on it, at places that were sought with the learned potential PET-MAD and ranked in r²SCAN+rVV10. Its back has the same ending, which is held too. For this record DFT relaxed all but the 54 held atoms of the slab's 144 (Zr₃₆H₂₄O₈₄), in a periodic cell of 11.97 by 12.18 Å at 114° (1.33 nm²) that is 27.5 Å high. The cell's sides and the held atoms' places were set beforehand, with our DFT code, another plane-wave PAW code.", "dft": "Plane-wave PAW DFT in VASP 6.6.1, with a cutoff of 500 eV, the Γ point alone, Gaussian smearing of 0.01 eV and a dipole correction. Each gas is one molecule in a box, at the same cutoff. The PAW datasets are VASP's F_GW_new, H_GW, O_GW_new and Zr_sv_GW, whose projectors are applied in real space on slabs. Structures were converged on r²SCAN+rVV10's own forces, to 0.03 eV/Å unless a doubt says otherwise, by our optimiser, in which a learned potential only chooses the next point. Each energy is then a single point from a fresh start, with its total moment held at a whole number. Where a closed shell on a slab had orbitals that polarise easily, or a narrow gap, a start with opposed moments was tried too, and a triplet if that won, if the gap was narrow or, in r²SCAN+rVV10, if one atom had filled and empty levels close together. A molecule with a small gap was tried at other total moments. Other methods began from r²SCAN+rVV10's moments, and on a slab kept an open shell's total. The lowest state is given, and that search can miss a lower one. The values in HSE06-D3(BJ), rev-vdW-DF2 and RPBE are such single points on r²SCAN+rVV10's structures, and not those methods' own minima or saddles. RPBE has no dispersion term, so can put a state that dispersion binds, as it does a large adsorbed molecule, far too high. Short launches in RPBE start each run, seed its spins, and print the charges of r²SCAN+rVV10's orbitals, which they then hold still. Their energies and forces, of which VASP can warn, aren't used. HSE06's exact exchange is on VASP's coarser grid (PRECFOCK = Fast), which by an estimate puts about 1% of such cases off by 0.02 to 0.05 eV, or over 10% of a small value.", "search": "Paths were searched with the potential PET-MAD (PET-MAD-S 1.6, learned from r²SCAN without spin), with D3(BJ) added. From 5 choices of reacting atoms it relaxed 171 poses with the bonds half made, tried to climb from 29 of them to saddles, and drove the bonds from 16 other starts, and found 19 paths, repeats included. The choices were of these sorts: over two bonded atoms; over two atoms that aren't bonded. 3 of the lowest paths were then tried in DFT. The record gives one that runs downhill from the gas if there is one, and otherwise the lowest, preferring those without side reactions. Each saddle has a negative curvature in DFT, and was followed down on both sides. A lower path, or another reaction altogether, may exist. Any barrier between the gas and the path's start wasn't searched for in DFT. Beside those counts, a second search from 32 new starts, with another learned potential, offered DFT two further paths. The path that is given came from it. The lowest product was also sought by a second search, from new starts.", "zero_point_terms": "They are harmonic, from the vibrations of 7 atoms at and around the reacting bonds, with all the others held. DFT's are from central differences of 0.03 Å, which soften the turning of an X–H, so that a free H₂'s or HF's reads up to about 200i cm⁻¹. "}, "known_errors": ["This sort of step hasn't been checked against measurements. Where 17 saddles from the same search were set against experiments, mostly for small molecules on silicon and metals, r²SCAN+rVV10's energy from the gas was off by 0.38 eV on average (70% of their mean size), and too low in 16. These checks, and any counts of repeated searches, are from calculations in our DFT code, another code. The quickest 26 of 28 steps that were searched afresh in both codes had the same sort of outcome, though in one a search found only a part of the path. Their r²SCAN+rVV10 barriers and other energies differed by a mean 0.018 eV (under 2%), and by at most 0.05 eV but for two reaction energies (0.13 and 0.28 eV), whose searches probably found different products. The other 2 weren't compared.", "In a random 44 steps with a whole barrier, a harder search from another seed moved that by a mean 0.04 eV (3%), and lowered no highest saddle by over 0.05 eV, but in two it found only a barrier 0.3 or 0.5 eV (5 or 48%) higher. Of eight with a partial or stray path, it lowered one by 1.05 eV (75% of those barriers' mean). Of 11 with no barrier, it gave a saddle in one. ", "Energies are electronic ones, extrapolated to no smearing, with no zero-point, thermal or entropy terms and no spin–orbit coupling. They hold for this slab and coverage, and the slab's size wasn't varied for this case."], "doubts": ["Some of these results are doubtful; see the notes after them."], "reacting_bonds": {"mechanism_searched": "The molecule's F goes to Zr. Its H goes to OH, which leaves as H₂O. The proton goes by way of a second HF, which takes it and gives up one of its own.", "site_and_mechanism": "over two bonded atoms", "bonds_to_form": ["Zr103–F145", "F147–H146", "O130–H148"], "bonds_to_break": ["F145–H146", "F147–H148"], "bonds_free_to_break_or_stay": ["O130–Zr103"]}, "outcome": "One saddle was found on the path. The step's largest rise is from the path's start to the products apart. The path's end is barely a minimum, and would hardly last.", "values": [{"quantity": "barrier, for a later part of the step", "definition": "The energy of the saddle less that of the path's start.", "eV": {"r²SCAN+rVV10": 0.25, "HSE06-D3(BJ)": 0.31, "rev-vdW-DF2": 0.24, "RPBE": 0.35}, "agreement": "The slab's 3 methods with dispersion span 0.07 eV, or 28% of r²SCAN+rVV10's value.", "zero_point_term_to_add_eV": {"r²SCAN+rVV10": -0.01}}, {"quantity": "saddle's energy from the gas, for a later part of the step", "definition": "The energy of the saddle less that of the reactants apart. It's negative where the saddle lies below the gas's level.", "eV": {"r²SCAN+rVV10": -1.83, "HSE06-D3(BJ)": -1.59, "rev-vdW-DF2": -1.57, "RPBE": -0.78}, "agreement": "The slab's 3 methods with dispersion agree on the sign, and span 0.26 eV, or 14% of r²SCAN+rVV10's value. RPBE, without dispersion, has the same sign as r²SCAN+rVV10.", "zero_point_term_to_add_eV": {"r²SCAN+rVV10": 0.18}}, {"quantity": "reverse barrier, for a part of the step", "definition": "The energy of the saddle less that of the path's end.", "eV": {"r²SCAN+rVV10": 0.03, "HSE06-D3(BJ)": 0.0, "rev-vdW-DF2": 0.03, "RPBE": 0.02}, "agreement": "The slab's 3 methods with dispersion span 0.03 eV.", "zero_point_term_to_add_eV": {"r²SCAN+rVV10": -0.01}}, {"quantity": "largest rise", "definition": "Each method's own largest rise from one state to a later one, between the reactants and the products, among the states that it calculated. In r²SCAN+rVV10 it's from the path's start to the products apart.", "eV": {"r²SCAN+rVV10": 1.56, "HSE06-D3(BJ)": 1.43, "rev-vdW-DF2": 1.34, "RPBE": 0.56}, "agreement": "The slab's 3 methods with dispersion span 0.22 eV, or 14% of r²SCAN+rVV10's value.", "zero_point_term_to_add_eV": {"r²SCAN+rVV10": -0.19}}, {"quantity": "adsorption energy", "definition": "The energy of the adsorbed complex less that of the reactants apart. It's negative where the gas binds, before it reacts. Only places near the reacting sites were searched.", "eV": {"r²SCAN+rVV10": -1.29, "HSE06-D3(BJ)": -1.19, "rev-vdW-DF2": -1.2, "RPBE": -0.69}, "agreement": "The slab's 3 methods with dispersion agree on the sign, and span 0.10 eV, or 8% of r²SCAN+rVV10's value. RPBE, without dispersion, has the same sign as r²SCAN+rVV10.", "zero_point_term_to_add_eV": {"r²SCAN+rVV10": 0.12}}, {"quantity": "reaction energy", "definition": "The energy of the products apart less that of the reactants apart. It's negative where the step releases energy. The surface after was relaxed from this path's end, and may not be in its lowest form.", "eV": {"r²SCAN+rVV10": -0.51, "HSE06-D3(BJ)": -0.47, "rev-vdW-DF2": -0.46, "RPBE": -0.57}, "agreement": "The slab's 3 methods with dispersion agree on the sign, and span 0.05 eV, or 10% of r²SCAN+rVV10's value. RPBE, without dispersion, has the same sign as r²SCAN+rVV10.", "zero_point_term_to_add_eV": {"r²SCAN+rVV10": 0.01}}, {"quantity": "reaction energy before anything leaves", "definition": "The energy of the path's end less that of the reactants apart.", "eV": {"r²SCAN+rVV10": -1.85, "HSE06-D3(BJ)": -1.59, "rev-vdW-DF2": -1.6, "RPBE": -0.8}, "agreement": "The slab's 3 methods with dispersion agree on the sign, and span 0.26 eV, or 14% of r²SCAN+rVV10's value. RPBE, without dispersion, has the same sign as r²SCAN+rVV10.", "zero_point_term_to_add_eV": {"r²SCAN+rVV10": 0.19}}, {"quantity": "desorption energy of what leaves", "definition": "The energy of the products apart less that of the path's end. It includes the surface's relaxation afterwards, and no barrier to it was searched for.", "eV": {"r²SCAN+rVV10": 1.34, "HSE06-D3(BJ)": 1.12, "rev-vdW-DF2": 1.13, "RPBE": 0.23}, "agreement": "The slab's 3 methods with dispersion agree on the sign, and span 0.22 eV, or 16% of r²SCAN+rVV10's value. RPBE, without dispersion, has the same sign as r²SCAN+rVV10.", "zero_point_term_to_add_eV": {"r²SCAN+rVV10": -0.18}}], "notes": ["A separate search over sites and conformers found no product of this equation alone that lies more than 0.05 eV below this path's.", "In the potential, 4 of the 19 paths that were found reached the product with no saddle.", "No rate is given, since the barrier or the vibrations that were calculated don't support one."], "states": {"about": "All of these are r²SCAN+rVV10's, unless a key names another method. An atom's number is its place in the cell, and a bonded neighbour is any atom within about 1.3 times the sum of the covalent radii, which at a saddle can be a mere contact. Energies count from the surface before the step, with any arriving gas far away. An imaginary wavenumber is from DFT's curvature along a direction that the optimiser's model gave, so its size is roughly a lower limit. Stiff vibrations are the harmonic ones above 1300 cm⁻¹, of the atoms around the reacting bonds alone. A slab's gap and edges are those of the whole thin slab at its k-points, surface states and underside included, so they aren't the material's own. Where a molecule has no bound empty level, its LUMO is a state of its box. The dipole is the whole cell's, and is positive where its positive end is on top. Bader's charges are from VASP's smooth valence density, in basins that critic2 found, and in tests lay up to 0.23 e from those of our DFT code (about 6% of Si's, and 10% of H's). ", "in_order": [{"state": "the surface before the step", "is": "a minimum", "lengths_Å": {"O130–Zr103": 2.11}, "stiff_vibrations_per_cm": [3795], "bonded_neighbours_Å": {"Zr103": "O109 2.09, O130 2.11, O97 2.13, O107 2.17, O118 2.19, O94 2.19, O86 2.28", "O130": "H144 0.96, Zr103 2.11"}, "bader_charges_e": {"Zr103": 2.68, "O130": -1.32}, "gap_eV": {"r²SCAN+rVV10": 4.48, "HSE06-D3(BJ)": 5.58}, "band_edges_from_the_vacuum_eV": {"r²SCAN+rVV10": {"highest_filled": -6.65, "lowest_empty": -2.17}, "HSE06-D3(BJ)": {"highest_filled": -7.37, "lowest_empty": -1.79}}, "dipole_e_Å": -0.01}, {"state": "the first arriving gas", "is": "a molecule of HF", "lengths_Å": {"F145–H146": 0.92}, "stiff_vibrations_per_cm": [4055], "bonded_neighbours_Å": {"F145": "H146 0.92", "H146": "F145 0.92"}, "bader_charges_e": {"F145": -0.77, "H146": 0.77}, "homo_lumo_gap_eV": {"r²SCAN+rVV10": 9.72, "HSE06-D3(BJ)": 10.73}}, {"state": "the second arriving gas", "is": "a molecule of HF", "lengths_Å": {"F147–H148": 0.92}, "stiff_vibrations_per_cm": [4055], "bonded_neighbours_Å": {"F147": "H148 0.92", "H148": "F147 0.92"}, "bader_charges_e": {"F147": -0.77, "H148": 0.77}, "homo_lumo_gap_eV": {"r²SCAN+rVV10": 9.72, "HSE06-D3(BJ)": 10.73}}, {"state": "the adsorbed complex", "is": "a minimum off the path, the lowest that was found with the gas whole, which may lie at another site", "energy_eV": -1.29, "lengths_Å": {"F147–H146": 1.62, "F145–H146": 0.95, "F147–H148": 1.12, "H148–O124": 1.22, "F147–H140": 1.69}, "stiff_vibrations_per_cm": [1354, 1461, 3517, 3776], "bonded_neighbours_Å": {"O124": "H127 1.01, H148 1.22, Zr116 2.25, Zr102 2.34", "H140": "O134 0.98", "F145": "H146 0.95", "H146": "F145 0.95", "F147": "H148 1.12", "H148": "F147 1.12, O124 1.22"}, "bader_charges_e": {"O124": -1.38, "H140": 0.69, "F145": -0.83, "H146": 0.8, "F147": -0.79, "H148": 0.7, "sum over the atoms from the gas": -0.12}, "gap_eV": {"r²SCAN+rVV10": 4.47, "HSE06-D3(BJ)": 5.57}, "dipole_e_Å": -0.46, "other_bonds_since_the_reactants": "O124–H148 formed"}, {"state": "the path's start", "is": "a minimum", "energy_eV": -2.07, "lengths_Å": {"Zr103–F145": 3.87, "F147–H146": 1.0, "O130–H148": 0.99, "F145–H146": 1.38, "F147–H148": 1.63, "O130–Zr103": 2.37}, "stiff_vibrations_per_cm": [1686, 2566, 3330, 3540], "bonded_neighbours_Å": {"Zr103": "O109 2.06, O97 2.12, O118 2.15, O86 2.16, O107 2.16, O94 2.17, O130 2.37", "O130": "H144 0.98, H148 0.99, Zr103 2.37", "F145": "Zr115 2.09", "H146": "F147 1.00", "F147": "H146 1.00", "H148": "O130 0.99"}, "bader_charges_e": {"Zr103": 2.67, "O130": -1.37, "F145": -0.77, "H146": 0.78, "F147": -0.81, "H148": 0.7, "sum over the atoms from the gas": -0.11}, "gap_eV": {"r²SCAN+rVV10": 4.45, "HSE06-D3(BJ)": 5.55}, "dipole_e_Å": -0.08, "other_bonds_since_the_reactants": "Zr115–F145 formed"}, {"state": "the saddle", "is": "a saddle", "energy_eV": -1.83, "lengths_Å": {"Zr103–F145": 2.64, "F147–H146": 1.02, "O130–H148": 0.98, "F145–H146": 1.33, "F147–H148": 1.81, "O130–Zr103": 2.45}, "angles_deg": {"H146–F145–Zr103": 104, "O130–Zr103–F145": 64, "F145–H146–F147": 164, "H148–F147–H146": 82, "F147–H148–O130": 153, "Zr103–O130–H148": 108}, "stiff_vibrations_per_cm": [1655, 2373, 3528, 3669], "bonded_neighbours_Å": {"Zr103": "O109 2.09, O97 2.14, O118 2.15, O94 2.17, O107 2.18, O86 2.20, O130 2.45, F145 2.64", "O130": "H144 0.97, H148 0.98, Zr103 2.45", "F145": "Zr115 2.28, Zr103 2.64", "H146": "F147 1.02", "F147": "H146 1.02", "H148": "O130 0.98"}, "bader_charges_e": {"Zr103": 2.68, "O130": -1.34, "F145": -0.81, "H146": 0.77, "F147": -0.81, "H148": 0.69}, "gap_eV": {"r²SCAN+rVV10": 4.45, "HSE06-D3(BJ)": 5.55}, "dipole_e_Å": 0.05, "other_bonds_since_the_reactants": "Zr115–F145 formed"}, {"state": "the path's end", "is": "a minimum", "energy_eV": -1.85, "lengths_Å": {"Zr103–F145": 2.29, "F147–H146": 1.02, "O130–H148": 0.98, "F145–H146": 1.32, "F147–H148": 1.83, "O130–Zr103": 2.55}, "stiff_vibrations_per_cm": [1655, 2364, 3548, 3694], "bonded_neighbours_Å": {"Zr103": "O109 2.07, O97 2.15, O118 2.17, O94 2.19, O107 2.21, O86 2.24, O130 2.55, F145 2.29", "O130": "H144 0.97, H148 0.98, Zr103 2.55", "F145": "Zr103 2.29, Zr115 2.56", "H146": "F147 1.02", "F147": "H146 1.02", "H148": "O130 0.98"}, "bader_charges_e": {"Zr103": 2.69, "O130": -1.32, "F145": -0.81, "H146": 0.76, "F147": -0.8, "H148": 0.68}, "gap_eV": {"r²SCAN+rVV10": 4.46, "HSE06-D3(BJ)": 5.55}, "dipole_e_Å": 0.06, "other_bonds_since_the_reactants": "Zr115–F145 formed"}, {"state": "the surface after the step", "is": "a minimum", "lengths_Å": {"Zr103–F145": 2.03}, "bonded_neighbours_Å": {"Zr103": "F145 2.03, O109 2.08, O97 2.14, O94 2.17, O118 2.19, O107 2.19, O86 2.27", "F145": "Zr103 2.03"}, "bader_charges_e": {"Zr103": 2.7, "F145": -0.77}, "gap_eV": {"r²SCAN+rVV10": 4.47, "HSE06-D3(BJ)": 5.57}, "band_edges_from_the_vacuum_eV": {"r²SCAN+rVV10": {"highest_filled": -6.77, "lowest_empty": -2.3}, "HSE06-D3(BJ)": {"highest_filled": -7.5, "lowest_empty": -1.93}}, "dipole_e_Å": -0.1}, {"state": "the first leaving gas", "is": "a molecule of HF", "lengths_Å": {"F147–H146": 0.92}, "stiff_vibrations_per_cm": [4049], "bonded_neighbours_Å": {"H146": "F147 0.92", "F147": "H146 0.92"}, "bader_charges_e": {"H146": 0.75, "F147": -0.75}, "homo_lumo_gap_eV": {"r²SCAN+rVV10": 9.72, "HSE06-D3(BJ)": 10.73}}, {"state": "the second leaving gas", "is": "a molecule of H₂O", "lengths_Å": {"O130–H148": 0.96}, "stiff_vibrations_per_cm": [1635, 3783, 3886], "bonded_neighbours_Å": {"O130": "H144 0.96, H148 0.96", "H148": "O130 0.96"}, "bader_charges_e": {"O130": -1.24, "H148": 0.62}, "homo_lumo_gap_eV": {"r²SCAN+rVV10": 7.2, "HSE06-D3(BJ)": 7.96}}]}, "structures": {"about": "Positions in Å of the reacting groups and the atoms that hold them, with the vacuum along +z. The minima and saddles are r²SCAN+rVV10's. The slab is periodic in its plane, so two bonded atoms may be printed a cell apart.", "the path's start": "O86 1.66 5.71 12.65; O94 3.28 7.34 14.04; O97 2.43 3.72 14.21; Zr103 2.03 5.73 14.77; O107 0.94 7.58 15.01; O109 0.09 5.18 15.17; Zr115 5.03 7.33 15.34; O118 4.03 5.30 15.46; O130 2.07 5.49 17.13; H144 3.03 5.29 17.14; F145 4.47 7.26 17.35; H146 3.29 7.75 17.85; F147 2.34 7.86 18.16; H148 2.03 6.35 17.61", "the saddle": "O86 1.66 5.71 12.69; O94 3.26 7.35 14.01; O97 2.43 3.71 14.22; Zr103 2.08 5.73 14.85; O107 0.94 7.57 15.06; O109 0.10 5.18 15.21; Zr115 4.98 7.32 15.27; O118 4.11 5.26 15.36; O130 2.05 4.73 17.09; H144 3.01 4.68 17.25; F145 3.27 7.10 16.76; H146 2.33 7.25 17.69; F147 1.57 7.09 18.34; H148 1.73 5.40 17.72", "the path's end": "O86 1.65 5.71 12.69; O94 3.27 7.35 13.99; O97 2.45 3.74 14.24; Zr103 2.08 5.75 14.89; O107 0.88 7.61 14.90; O109 0.11 5.21 15.29; Zr115 5.00 7.32 15.22; O118 4.14 5.30 15.40; O130 2.08 4.56 17.14; H144 3.02 4.43 17.36; F145 2.85 7.09 16.59; H146 2.07 7.12 17.65; F147 1.43 6.90 18.41; H148 1.76 5.21 17.79"}, "notes_on_the_results": {"doubts": ["At the path's start F145–H146 and F147–H148 parted already. No saddle was located for that, and one may lie higher.", "Another proposed path, which might be lower, came to nothing in DFT. The path has a hump, at which no saddle was found."]}, "run_times": ["search for the step's paths with the learned potential PET-MAD and D3(BJ) (148 atoms): 7,932 s on 16 vCPUs (AMD EPYC).", "starts for a second search with the learned potential PET-MAD and D3(BJ) (148 atoms): 462 s on 8 vCPUs (AMD EPYC).", "searches for saddles and their ends with a learned potential, and not DFT (148 atoms): 159 s on one shared H100.", "single points on a second search's paths with the learned potential PET-MAD and D3(BJ) (148 atoms): 424 s on 4 vCPUs (AMD EPYC).", "r²SCAN+rVV10 relaxation in VASP, with the learned potential PET-MAD choosing the steps, 12 runs (143 to 148 atoms): 443 to 2,342 s each on 32 vCPUs (AMD EPYC, Intel Xeon).", "r²SCAN+rVV10 single point in VASP, after a rough start in RPBE, 15 runs (143 to 148 atoms): 378 to 717 s each on 32 vCPUs (AMD EPYC, Intel Xeon).", "r²SCAN+rVV10 relaxation of a molecule in VASP, with the learned potential PET-MAD choosing the steps, 3 runs (2 to 3 atoms): 66 to 112 s each on 8 vCPUs (AMD EPYC, Intel Xeon).", "r²SCAN+rVV10 single point of a molecule in VASP, after a rough start in RPBE, 3 runs (2 to 3 atoms): 81 to 94 s each on 8 vCPUs (AMD EPYC, Intel Xeon).", "r²SCAN+rVV10 search for saddles and their ends in VASP, with the learned potential PET-MAD choosing the steps (148 atoms): 43,795 s on 32 vCPUs (AMD EPYC).", "search for the lowest product with the learned potential PET-MAD and D3(BJ), 2 runs (146 to 148 atoms): 316 to 498 s each on 16 vCPUs (AMD EPYC).", "first guesses at the step's saddles with the learned potential PET-MAD and D3(BJ) (146 atoms): 514 s on 16 vCPUs (AMD EPYC).", "relaxations with a learned potential, and not DFT (143 atoms): 30 s on one shared H100.", "checks of the proposed structures with the learned potential PET-MAD and D3(BJ) (146 atoms): 79 s on 8 vCPUs (AMD EPYC).", "relaxations with the learned potential PET-MAD and D3(BJ) (143 atoms): 103 s on 8 vCPUs (AMD EPYC).", "rev-vdW-DF2 single point of a molecule in VASP, after a rough start in RPBE, 3 runs (2 to 3 atoms): 34 to 38 s each on 8 vCPUs (AMD EPYC).", "RPBE single point of a molecule in VASP, after a rough start in RPBE, 3 runs (2 to 3 atoms): 20 to 22 s each on 8 vCPUs (AMD EPYC).", "HSE06-D3(BJ) single point of a molecule in VASP, after a rough start in RPBE, 3 runs (2 to 3 atoms): 26 to 30 s each on 8 vCPUs (AMD EPYC, Intel Xeon).", "rev-vdW-DF2 single point in VASP, after a rough start in RPBE, 6 runs (143 to 148 atoms): 306 to 648 s each on 16 vCPUs (AMD EPYC, Intel Xeon).", "RPBE single point in VASP, after a rough start in RPBE, 6 runs (143 to 148 atoms): 275 to 397 s each on 16 vCPUs (AMD EPYC, Intel Xeon).", "HSE06-D3(BJ) single point in VASP, after a rough start in RPBE, 6 runs (143 to 148 atoms): 1,238 to 1,868 s each on 32 vCPUs (Intel Xeon).", "r²SCAN+rVV10 force constants by finite differences in VASP, 6 runs (143 to 148 atoms): 1,966 to 7,161 s each on 32 vCPUs (AMD EPYC, Intel Xeon).", "r²SCAN+rVV10 force constants by finite differences in VASP, 3 runs (2 to 3 atoms): 263 to 323 s each on 8 vCPUs (AMD EPYC, Intel Xeon)."]}